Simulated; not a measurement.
{"formula": "BaAl2O4", "space_group": "P6_322", "property": "second-order optical susceptibility", "method": {"name": "the symmetry of the structure as r²SCAN relaxed it, within 0.03 Å", "program": "dft", "known_error": "It is exact for that structure, but the relaxation can lose a weak distortion, and can't find one that the starting structure's symmetry forbids."}, "notes": ["It is zero at low frequency, since the point group allows only d₁₄ = −d₂₅, which Kleinman's symmetry forbids there. At higher frequencies d₁₄ needn't be zero.", "The remaining notes are on the crystal's structure and ground state.", "The gap in r²SCAN is typically 20 to 30% too narrow, by our tests."], "structure": {"cell": {"a": 5.204, "c": 8.895}, "sites": [["Ba", "2b", 0, 0, 0.25], ["Al", "4f", "1/3", "2/3", 0.0541], ["O", "2c", "1/3", "2/3", 0.25], ["O", "6g", 0.6464, 0, 0]], "relaxed_in": "r²SCAN", "starting_structure": "a calculated one from the Materials Project"}, "values": {"powder_d_pm_per_V": 0.0, "largest_d_with_pump_and_harmonic_polarised_alike_pm_per_V": 0.0}, "ground_state": {"method": "r²SCAN", "program": "dft", "energy_above_hull_meV_per_atom": 0, "magnetic_order": "none"}, "notes_on_the_results": {"notes": ["The remaining notes are on the crystal's structure and ground state.", "The crystal's relaxation began in space group C2 with 14 atoms in the primitive cell, and ended within 0.03 Å of the higher symmetry of space group P6_322."]}}